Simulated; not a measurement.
{"formula": "Mg3GeTe4", "space_group": "I-42m", "property": "relaxed structure and formation energy", "method": {"name": "r²SCAN+rVV10", "program": "dft"}, "notes": ["A learned potential took the relaxation's first steps, and DFT finished it. No distortion of lower symmetry was looked for, except any that an order of spins or orbitals brings, so the crystal may be unstable against one.", "The values with spin–orbit coupling rest on a further run, with no atom moved. All the others leave it out.", "The hull is built from a list of measured and predicted phases of these elements, in the same method. Most of those were relaxed by a learned potential and then loosely by DFT, which in a few left the potential's cell as it was.", "A label such as Mg1 counts that element's sites, in the structure's order.", "The formation energy is relative to hcp Mg, diamond Ge and trigonal Te.", "Our list of phases has no other structure of this formula, so none was compared.", "The gap in r²SCAN+rVV10 is typically 20 to 30% too narrow, by our tests."], "values": {"formation_energy_eV_per_atom": -0.674, "energy_above_hull_meV_per_atom": 115, "cohesive_energy_eV_per_atom": 3.11, "band_gap_eV": 1.21, "gap_is_direct": false, "least_direct_gap_eV": 1.85, "density_g_per_cm3": 3.96, "volume_Å3_per_atom": 34.4, "magnetic_order": "none", "formation_energy_with_spin_orbit_eV_per_atom": -0.666, "band_gap_with_spin_orbit_eV": 1.2, "least_direct_gap_with_spin_orbit_eV": 1.81, "dimensions_of_bonding": 3, "is_polar": false, "nearest_neighbours_Å": {"Mg–Te": 2.78, "Ge–Te": 2.9}, "neighbours": {"Mg1": "4 Te at 2.78 Å [MgTe₄ tetrahedron]", "Mg2": "4 Te at 2.79 Å [MgTe₄ tetrahedron]", "Ge": "4 Te at 2.90 Å [GeTe₄ tetrahedron]", "Te": "3 Mg (1 at 2.78 and 2 at 2.79 Å) and 1 Ge at 2.90 Å"}, "lowest_mixture_of_other_formulas": [{"formula": "MgTe", "space_group": "P6_3mc", "share_of_atoms": 0.75, "formation_energy_eV_per_atom": -1.029, "structure_is_from": "the Materials Project"}, {"formula": "GeTe", "space_group": "R-3m", "share_of_atoms": 0.25, "formation_energy_eV_per_atom": -0.069, "structure_is_from": "Alexandria"}], "energy_above_that_mixture_meV_per_atom": 115}, "structure": {"cell": {"a": 6.502, "c": 13.019}, "sites": [["Mg", "2a", 0, 0, 0], ["Mg", "4d", 0, 0.5, 0.25], ["Ge", "2b", 0, 0, 0.5], ["Te", "8i", 0.2424, 0.2424, 0.1282]], "relaxed_in": "r²SCAN+rVV10", "before_relaxation": {"source": "a calculated one from the Alexandria database", "space_group": "I-42m", "cell": {"a": 6.583, "c": 13.14}, "sites": [["Mg", "2a", 0, 0, 0], ["Mg", "4d", 0, 0.5, 0.25], ["Ge", "2b", 0, 0, 0.5], ["Te", "8i", 0.2424, 0.2424, 0.1282]]}}, "notes_on_the_results": {"notes": ["Through its 4 Te, each Mg shares corners with 8 Mg (Mg–Te–Mg 111°) and 4 Ge. Through its 4 Te, Ge shares corners with 12 Mg.", "No moments survive from a start with parallel spins.", "The band gap is indirect, from the zone-boundary point k = (0.5, 0, 0.5) to Γ. The least direct gap lies at a point near k = (0, 0, 0.33). Here k is in the reciprocal axes of the conventional cell."], "on_the_method": {"known_error": "On compounds with a large volume per atom in our tests, it missed measured formation enthalpies by 0.06 eV per atom and volumes by 1.7% on average. Its competing phases and elements may have used any of our builds. Put on one zero, their energies agreed within 0.13 meV per atom in nine of ten, but about one magnetic run in fifty ended in another state."}}, "run_times": {"relaxation_and_ground_state": ["The learned potential PET-MAD, first guess at the structure, which DFT may not use (8 atoms): 10 s on 4 vCPUs (AMD EPYC).", "r²SCAN+rVV10 single point, 3 runs (8 atoms): from 6 s (3×3×3 k-mesh) to 10 s (147 k-points) on 4 vCPUs (AMD EPYC), summing to 26 s.", "r²SCAN+rVV10 relaxation (8 atoms, 32 k-points, 5 steps): 16 s on 4 vCPUs (AMD EPYC).", "r²SCAN+rVV10 single point with band energies, 2 runs (8 atoms, 32 k-points): 15 s (bands at 28 k-points) and 16 s (bands at 40 k-points) on 4 vCPUs (AMD EPYC).", "r²SCAN+rVV10+SOC single point with band energies (8 atoms, 3×3×3 k-mesh, bands at 10 k-points): 7 s on 16 vCPUs (AMD EPYC).", "Together these used 7.4 vCPU-minutes."]}}